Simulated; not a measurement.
{"formula": "Ag2HgSnSe2S2", "space_group": "Fmm2", "property": "band gap", "method": {"name": "HSE06, without phonons or spin–orbit coupling, but for the values that name the coupling", "program": "dft", "known_error": "In our tests on 80 compounds of Cu or Ag, HSE06 missed the measured gap by 0.35 eV on average, and was usually too narrow."}, "notes": ["The change that spin–orbit coupling makes to the gap is from HSE06 made self-consistent with it.", "The remaining notes are on the crystal's structure and ground state.", "r²SCAN+rVV10 puts Cu's and Ag's filled d levels too high, so such a compound's gap is typically 0.6 to 1.1 eV too narrow, and can close."], "structure": {"cell": {"a": 8.166, "b": 8.421, "c": 12.063}, "sites": [["Ag", "8b", 0.25, 0.25, 0], ["Hg", "4a", 0, 0, 0.2337], ["Sn", "4a", 0, 0, 0.734], ["Se", "8c", 0, 0.2415, 0.8607], ["S", "8d", 0.2375, 0, 0.6119]], "relaxed_in": "r²SCAN+rVV10", "starting_structure": "a calculated one from the Open Quantum Materials Database"}, "values": {"band_gap_eV": 0.59, "gap_type": "direct", "valence_top_at": "Γ", "conduction_bottom_at": "Γ", "least_direct_gap_eV": 0.59, "band_gap_with_spin_orbit_eV": 0.57, "least_direct_gap_with_spin_orbit_eV": 0.57}, "ground_state": {"method": "r²SCAN+rVV10", "program": "dft", "energy_above_hull_meV_per_atom": 33, "band_gap_eV": 0.0, "band_gap_with_spin_orbit_eV": 0.0, "magnetic_order": "none"}, "notes_on_the_results": {"notes": ["The structure was relaxed as a metal's, since r²SCAN+rVV10 leaves it no gap."]}, "run_times": {"this_property": ["HSE06 single point with band energies, 4 runs (8 atoms): from 22 s (45 k-points, bands at 1 k-point) to 31 s (75 k-points, bands at 1 k-point) on 16 vCPUs (AMD EPYC), summing to 1.8 min.", "HSE06 single point, 2 runs (8 atoms): 32 s (45 k-points) and 43 s (75 k-points) on 16 vCPUs (AMD EPYC).", "HSE06+SOC single point (8 atoms, 45 k-points): 1.8 min on 16 vCPUs (AMD EPYC).", "HSE06+SOC single point with band energies (8 atoms, 45 k-points, bands at 4 k-points): 3.7 min on 16 vCPUs (AMD EPYC).", "Together these used 2.3 vCPU-hours."]}}